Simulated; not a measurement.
{"formula": "Ba2Ge", "space_group": "Pnma", "property": "dielectric response", "method": {"name": "r²SCAN perturbation theory, at 0 K", "program": "dft", "known_error": "In our tests against measurements, in r²SCAN, electronic permittivities were typically 5% off (81 crystals)."}, "caution": "Some of these results are doubtful; see the notes after them.", "structure": {"cell": {"a": 8.485, "b": 5.443, "c": 10.143}, "sites": [["Ba", "4c", 0.0173, 0.25, 0.1716], ["Ba", "4c", 0.1466, 0.25, 0.5846], ["Ge", "4c", 0.2491, 0.25, 0.9017]], "relaxed_in": "r²SCAN", "starting_structure": "a measured one from the Crystallography Open Database"}, "values": {"static_permittivity": null, "electronic_permittivity": null, "ionic_permittivity": null, "refractive_index": null, "principal_refractive_indices": null, "birefringence": null, "reflectance_below_the_gap": null, "electronic_polarisability_Å3_per_formula_unit": null, "static_permittivity_tensor": null, "electronic_permittivity_tensor": null, "born_charges_e": null, "infrared_active_frequencies_cm-1": null, "permittivity_that_each_adds": null, "other_optical_frequencies_cm-1": null, "highest_polar_longitudinal_frequency_cm-1": null}, "ground_state": {"method": "r²SCAN", "program": "dft", "energy_above_hull_meV_per_atom": 0, "magnetic_order": "none"}, "notes_on_the_results": {"notes": ["The k-mesh may be coarse for the vibrations. It wasn't refined further, since a small error in their forces would change the static permittivity by under 4%.", "The numbers that follow are only as calculated, and are too unsure to count as results. In r²SCAN the least direct gap is only 0.19 eV, which is too small for us to rely on the response to a field.", "Electronic permittivity ε∞, with the ions held: 18.01 along a, 17.65 along b and 16.20 along c, with a mean of 17.29. Well below the gap and above the vibrations, the mean gives a refractive index of 4.158, and the birefringence is 0.218. The least direct gap is only 0.19 eV in r²SCAN, whose gaps are usually too narrow, so the electronic permittivity and the figures that follow from it may be too large. In our tests r²SCAN's ε∞ was 7% above measurement in GaAs, but 29% in Cu₂O, whose band edge has d states.", "Born charges in e, as means over directions: Ba1 +2.54 (principal values +2.20, +2.52 and +2.89), Ba2 +1.73, Ge −4.27.", "Static permittivity, with the ions free and the cell held: 35.7 along a, 44.1 along b and 26.8 along c, with a mean of 35.5. Of the 18.2 that the ions add to the mean permittivity, 6.48 comes from the vibration at 62 cm⁻¹ (kinetic energy 71% Ba and 29% Ge), 3.19 from that at 106 cm⁻¹ (65% Ge and 35% Ba) and 2.34 from that at 104 cm⁻¹ (50% Ba and 50% Ge). The lowest vibration that adds 0.1 or more is at 43 cm⁻¹ (92% Ba), and adds 0.90. The polar vibrations' mean frequency, weighted by what each adds and taken over inverse squares, is 71 cm⁻¹.", "Optical vibrations at Γ, without the longitudinal shift, run from 35 to 134 cm⁻¹, and number 33. The lowest optical vibration's kinetic energy is 82% Ba and 18% Ge, and the highest one's 90% Ge and 10% Ba. With the field that a long polar wave brings, the highest frequency in any direction is 146 cm⁻¹, and that vibration's kinetic energy is 77% Ge and 23% Ba.", "The remaining notes are on the crystal's structure and ground state.", "In r²SCAN, a gap as narrow as this crystal's is often half the real one, or less."]}, "run_times": {"this_property": ["r²SCAN DFPT Γ-point phonons, permittivity and Born charges with their ground state (12 atoms, 90 k-points, further k-points of its own for the field's response): 3.5 min on 16 vCPUs (AMD EPYC)."]}}